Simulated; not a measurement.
{"film": "amorphous In–Ga–Zn oxide (In:Ga:Zn = 1:3:6)", "defect": "an oxygen vacancy", "method": "Plane-wave PAW DFT in VASP 6.6.1, with the potentials In_d, Ga_d_GW, Zn, O and H, at 450 eV, in a periodic amorphous cell of about 72 metal atoms, made self-consistent at the one k-point (¼, ¼, ¼). Each run begins with a rough one in PBEsol, which in a charged cell gives a BRMIX warning, as it starts from neutral atoms. Every run is a single point at a structure that r²SCAN relaxed in our DFT code, in a cell that a learned potential had quenched. A defect's structure is a minimum from a search about one site. It needn't be the lowest there, nor its charge the stable one. The cell has one defect for about 100 O, and a uniform background cancels any charge. Its O are matched to the perfect film's by the least movement, which also names any vacant site, and a distance from the defect is from the nearest of that site and its H. r²SCAN and LAK are meta-GGAs, and HSE06 is a screened hybrid. A shift is a core electron's binding energy, as XPS sees it, less its element's mean in the perfect cell. An initial-state shift has no hole, and is that of the depth of r²SCAN's 1s level, for the metals too. A shift with the hole comes from the cost in total energy of taking an electron from one atom's O 1s, In 3d, Ga 2p or Zn 2p shell and out of the cell, while the valence electrons relax, without spin, and the atoms and the other core electrons are held. That cost less the 1s level's depth is set against its mean over eight O, or two atoms of that metal, drawn at random from the perfect cell, and the difference is added to the initial-state shift. A defect's cell is aligned with the perfect one on the levels of the half of the atoms that lie furthest from the defect. The atoms described are any hydroxyl's O, the nearest metal to any H on metal and, where electrons are trapped, the nearby metal or pair of metals whose spheres gain most s electrons in r²SCAN. Beside an H, those must also match the metals that hold the electrons in our DFT code. If that leaves no O or no metal, the most changed one is added, which is that within 4 Å whose 1s level the defect moves most, up or down. In, Ga and Zn count as bonded to O within 2.65, 2.35 and 2.5 Å, and to H within 2.45, 2.2 and 2.25, and H to O within 1.3.", "film's_making": "The film is modelled by 8 cubic, periodic and stoichiometric cells of 154 atoms, with no surface and no hydrogen of their own. A learned potential cooled each from a melt, at 10 K/ps from 1,900 to 700 K, at no pressure. r²SCAN relaxed the cells to zero pressure, though a cube keeps a shear stress of about 1 GPa, and aged them: it put a vacancy (neutral, and +2) or a proton at each O, or a hydride beside each metal atom, relaxed, undid that and relaxed again, and kept any form that was over 0.04 eV lower with no O–O or metal–metal bond. A wider search can still find lower ones. A sputtered or ALD film isn't made so, and its structure may differ.", "known_errors": "An initial-state shift can have the wrong sign beside a defect: in our first 450 or so defects, r²SCAN's hole added 0.4 to 1.0 eV at a hydroxyl, and took 0.3 to 1.0 eV from a metal with trapped electrons, 0.2 ± 0.1 from a hydride's metal and 0.1 ± 0.2 from an O beside a vacancy. Beside a charged defect that was alone, with no free carriers, the shifts would be roughly 0.2 eV higher for each positive charge and lower for each negative one, which can be 100% of them, and that isn't added. The few drawn atoms leave the zero of the shifts with a hole unsure by about 0.04 eV, or 8% of a shift of 0.5 eV. In five defects' cells, a cutoff of 600 eV or four k-points moved r²SCAN's shifts by at most 0.01 eV, or 2% of their mean size. Between gases, such shifts were within about 5% of those of PySCF with all electrons, though each metal had only two or three gases. No larger cell was tried, and no second code has repeated a film.", "lab_check": "Against hydroxyls' measured O 1s shifts in eight crystalline hydroxides and oxyhydroxides, r²SCAN's were 14% (0.16 eV) off on average, mostly too small, which passes our bar of 25%. LAK's and HSE06's were 12% off. In amorphous InGaZnO₄, ZnGa₂O₄ and ZnAl₂O₄, seven separations of O 1s from a metal's line, less the same in that metal's own oxide, were 92% (0.23 eV) off in r²SCAN, which misses that bar, though the sources themselves scatter by 0.1 to 0.3 eV. The shifts of metal–metal bonds in GaSe and InSe had the right sign and were 33% too small, but are too few for a test. No shift at a vacancy or a hydride was checked.", "series": "XPS shifts: oxygen vacancies in amorphous In–Ga–Zn oxide (In:Ga:Zn = 1:3:6)", "cell": {"name": "cell 4, site 108, from a later search", "atoms_with_no_defect": "In7 Ga21 Zn42 O84", "side_Å": 12.47, "film's_density_g/cm³": 5.44}, "charge": "0", "metals_about_the_vacant_site_in_the_perfect_film": "InGa2Zn", "atoms_within_4_Å_of_the_defect_or_described_below,_by_their_numbers_in_this_cell,_xyz_in_Å": "the vacant site: 0.00 0.00 0.00; Ga 12: 0.46 0.57 -1.50; Ga 20: 0.56 -1.57 -0.18; Zn 37: -1.75 0.11 0.19; O 126: 1.24 1.98 -0.59; In 0: 1.07 1.97 1.57; O 73: -0.32 -2.62 1.06; O 82: -2.29 1.70 -0.85; O 103: 2.45 -1.66 -0.35; O 147: -1.04 0.17 -2.79; O 97: 1.97 0.24 2.23; O 135: -2.49 -1.50 -0.72; O 93: -0.01 -2.43 -1.76; O 124: -2.51 0.25 1.91; Ga 21: -1.51 -1.58 -2.33; O 114: 1.63 0.13 -2.86; Zn 32: -1.21 0.30 3.35; Zn 57: 3.24 -0.89 1.39; O 122: -0.34 1.96 3.16; Zn 35: -1.42 3.44 -0.36; O 139: -0.25 3.63 1.20; Zn 54: -2.07 -3.27 0.16", "about_this_form": ["The perfect film here is a lower form of the cell, to which the search for this defect led, though the drawn atoms are the first form's."], "atoms": [{"line": "O 1s of atom 126", "is": "the most changed O within 4 Å", "neighbours_(and_how_many_O_each_metal_has)": "Ga at 1.85 Å (3 O), Zn at 1.99 Å (4 O), In at 2.17 Å (5 O)", "from_the_defect_Å": 2.41, "in_the_perfect_film": "Ga at 1.83 Å (4 O), Zn at 1.96 Å (4 O), In at 2.24 Å (6 O)", "moved_from_there_Å": 0.28, "initial-state_shift_in_r²SCAN_eV": 0.27, "of_which_the_change_from_the_perfect_film_eV": 0.18, "shift_with_the_hole_eV": {"r²SCAN": -0.06, "LAK": -0.03, "HSE06": -0.04}}, {"line": "Ga 2p of atom 20", "is": "a metal with a share of the trapped electrons", "neighbours": "O at 1.86, 1.89 and 1.90 Å; nearest metal Ga at 2.51 Å", "from_the_defect_Å": 1.67, "in_the_perfect_film": "O at 1.83, 1.85, 1.86 and 1.87 Å; nearest metal Ga at 2.98 Å", "moved_from_there_Å": 0.22, "s_electrons_gained_in_r²SCAN": 0.07, "initial-state_shift_in_r²SCAN_eV": 0.59, "of_which_the_change_from_the_perfect_film_eV": 0.25, "shift_with_the_hole_eV": {"r²SCAN": 0.09, "LAK": 0.07, "HSE06": 0.12}}, {"line": "Ga 2p of atom 12", "is": "a metal with a share of the trapped electrons", "neighbours": "O at 1.84, 1.85 and 2.02 Å; nearest metal Ga at 2.51 Å", "from_the_defect_Å": 1.67, "in_the_perfect_film": "O at 1.83, 1.83, 1.91 and 1.96 Å; nearest metal Zn at 2.80 Å", "moved_from_there_Å": 0.28, "s_electrons_gained_in_r²SCAN": 0.06, "initial-state_shift_in_r²SCAN_eV": 0.66, "of_which_the_change_from_the_perfect_film_eV": 0.21, "shift_with_the_hole_eV": {"r²SCAN": 0.18, "LAK": 0.17, "HSE06": 0.22}}], "other_atoms_within_4_Å": {"columns": "the atom (and its neighbours), its distance from the defect in Å, its initial-state shift in r²SCAN, and the change in that from the perfect film, in eV", "rows": ["Zn 37 (3 O, was 4 O) 1.76 0.97 0.84", "In 0 (5 O, was 6 O) 2.74 0.18 -0.04", "O 73 (GaZn3) 2.85 0.57 0.04", "O 82 (Zn4) 2.98 0.52 0.08", "O 103 (In2GaZn) 2.98 0.62 -0.03", "O 147 (Ga2Zn2) 2.99 0.57 -0.04", "O 97 (InZn2) 2.99 -0.55 0.12", "O 135 (InGaZn2) 2.99 0.72 0.04", "O 93 (Ga2Zn) 3.00 0.00 -0.10", "O 124 (GaZn2) 3.16 -0.10 0.11", "Ga 21 (4 O) 3.20 0.29 -0.03", "O 114 (InGaZn) 3.29 -0.12 -0.01", "Zn 32 (4 O) 3.57 -0.12 0.09", "Zn 57 (4 O) 3.63 0.03 0.11", "O 122 (InZn3) 3.74 -0.32 0.05", "Zn 35 (4 O) 3.74 -0.01 0.01", "O 139 (InGaZn2) 3.83 0.23 0.03", "Zn 54 (4 O) 3.87 0.38 0.00"]}, "initial-state_shifts_in_r²SCAN_of_the_cell's_83_O": {"mean_change_from_the_perfect_film_of_the_12_within_4_Å_eV": 0.04, "greatest_eV": {"here": 0.93, "at_the_same_sites_in_the_perfect_film": 0.95}, "number_over_+0.8_eV": {"here": 1, "at_the_same_sites_in_the_perfect_film": 1}}, "mean_seconds_for_one_hole_on_16_vCPUs,_with_the_last_two_starting_from_r²SCAN's_orbitals": {"the start in PBEsol": 259, "r²SCAN": 344, "LAK": 459, "HSE06": 2697}, "run_times": ["r²SCAN ground state, with core levels and field gradients, in VASP, 2 runs (153 to 154 atoms): 673 to 873 s each on 16 vCPUs (AMD EPYC).", "single points with a core hole in r²SCAN, then LAK, then HSE06, in VASP, 3 runs (153 atoms): 3,226 to 4,161 s each on 16 vCPUs (AMD EPYC, Intel Xeon).", "LAK ground state, with core levels and field gradients, in VASP (153 atoms): 563 s on 16 vCPUs (Intel Xeon).", "HSE06 ground state, with core levels and field gradients, in VASP (153 atoms): 2,179 s on 16 vCPUs (Intel Xeon)."]}